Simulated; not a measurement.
{"formula": "CsTbHgSe3", "space_group": "Cmcm", "property": "orbital make-up of the electronic states", "method": {"name": "r²SCAN+rVV10, with Löwdin's projections of the states", "program": "our DFT code", "known_error": "In our tests on 61 crystals, our DFT code and VASP agreed within 0.05 eV on a centre and 1 point on a share nine times in ten, but another choice of orbitals often changes a share by 10 to 60% of itself, and typically moves a centre by 0.1 eV, or by 0.3 for an early metal's d and 0.7 for a metal's p."}, "notes": ["Our DFT code projects the states on free atoms' orbitals, made orthogonal by Löwdin's method, and our own script averages over energy, so counts and shares are approximate.", "A shell's centre is the mean energy of the middle 80% of its filled states, over all its element's atoms, and its marks are the means around their 10% and 90% points. Its count includes its share of the bonds, so a formally empty shell has one too.", "Energies are from the valence-band top, and states are counted down to −17 eV. A shell may have gaps between its marks, so its centre is a mean and needn't be a level. Weight in a distant band can pull a mark far out, and the centre too.", "The shares of the highest filled and the lowest empty state are means over any states that are degenerate with them. Those within 0.3 eV can differ, since a flatter band nearby can outweigh that state.", "The empty d shell of Cs isn't projected on, so the other atoms' shares take in part of that weight.", "The d shell of Tb is wide enough to take in part of the neighbours' states, so its weight in the filled states can be too high.", "These states are calculated without spin–orbit coupling, which would split Cs 5p, Hg 5d and Se 4p.", "The remaining notes are on the crystal's structure and ground state.", "Tb is calculated as trivalent, with its 4f electrons held in the core, so their moment and levels are left out. Its PAW file is pslibrary's, regenerated with an added f projector that was set by agreement with VASP.", "The gap in r²SCAN+rVV10 is typically 20 to 30% too narrow, by our tests.", "With spin–orbit coupling a gap in r²SCAN+rVV10 is usually too narrow, so it needn't be nearer the real one than the gap without.", "The ground state's values with spin–orbit coupling are our DFT code's without it, plus the changes that VASP finds in r²SCAN, since our DFT code can't add it with our PAW files that hold 4f electrons in the core."], "caution": "Some of these results are doubtful; see the notes after them.", "structure": {"cell": {"a": 4.243, "b": 15.829, "c": 11.039}, "sites": [["Cs", "4c", 0, 0.2562, 0.25], ["Tb", "4a", 0, 0, 0], ["Hg", "4c", 0, 0.5483, 0.25], ["Se", "4c", 0, 0.9397, 0.25], ["Se", "8f", 0, 0.3774, 0.5406]], "relaxed_in": "r²SCAN+rVV10", "starting_structure": "a calculated one, made by putting other elements into a structure from the Materials Project or the Crystallography Open Database and relaxing it with the learned potential PET-OMat"}, "values": {"filled_shells": {"Cs 5p": {"electrons_per_atom": 6.0, "centre_eV": -8.12, "lower_mark_eV": -8.4, "upper_mark_eV": -7.8}, "Tb 5d": {"electrons_per_atom": 1.9, "centre_eV": null, "lower_mark_eV": null, "upper_mark_eV": -1.2}, "Hg 5d": {"electrons_per_atom": 9.9, "centre_eV": -6.73, "lower_mark_eV": -6.9, "upper_mark_eV": -5.8}, "Se 4p": {"electrons_per_atom": 4.9, "centre_eV": -1.77, "lower_mark_eV": -4.2, "upper_mark_eV": -0.6}}, "shares_within_0.3_eV_of_the_valence_band_top_percent": {"Se 4p": 92, "Hg 5d": 4, "Tb 5d": 2, "the rest": 2}, "shares_within_0.3_eV_of_the_conduction_band_bottom_percent": {"Se 4p": 32, "Tb 5d": 3, "the rest": 64}, "shares_of_the_highest_filled_state_percent": {"Se 4p": 95, "Hg 5d": 4, "the rest": 1}, "shares_of_the_lowest_empty_state_percent": {"Se 4p": 27, "Tb 5d": 3, "the rest": 69}}, "ground_state": {"method": "r²SCAN+rVV10", "program": "our DFT code", "energy_above_hull_meV_per_atom": 0, "magnetic_order_without_4f_moments": "none"}, "notes_on_the_results": {"notes": ["Part of Tb 5d lies far down, among the s bands, which pull its lower mark down to −11.1 eV, and can pull its centre too, which comes out at −3.07 eV, so neither is given as a value.", "The highest energy at which Cs 5p holds most of the states is −7.82 eV, and the next band begins 0.85 eV above that.", "The rest of the states lies in shells that aren't named, such as most elements' outer s, or in no orbital, as between the atoms. At the conduction-band bottom it is so large that the named shells are a poor description. Most metals' empty p shells aren't projected on, so their neighbours' counts and shares take in part of that weight.", "The remaining notes are on the crystal's structure and ground state.", "The ground state's band edges weren't searched for again with spin–orbit coupling, so its gap with that may be too wide."]}, "run_times": {"this_property": ["Our DFT code, r²SCAN+rVV10 single point with density of states (12 atoms, 108 k-points, 980-point k-mesh for the density of states): 87 s on 16 vCPUs (Intel Xeon)."]}}